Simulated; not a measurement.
{"material": "amorphous SiO₂/largely crystalline HfO₂ with an oxide layer of 75% Be and 25% Ca", "family": "dipole layers between amorphous silica and largely crystalline hafnia", "design": {"dopant": "Be", "codopant": "Ca", "share": 25}, "added_cations_1e14_per_cm2": {"Be": 5.44, "Ca": 1.81}, "method": "Learned potentials made this structure. NEP89 quenched the two films, and PET-MAD relaxed them, and then, with every mass set to 25 u, melted the middle of the stack at 5000 K, held it at 3200 K for 4.5 ps, cooled it to 1400 K in 9 ps and then to 100 K, and relaxed it. r²SCAN at 500 eV (PAW, Γ point, dipole correction) then relaxed it for up to 12 steps, towards 0.12 eV/Å. Atoms tagged 0 stayed where the potentials put them, and those tagged 2 moved as one body. The undoped stacks' and crystalline oxides' values were calculated beforehand in the DFT code, with the same PAW files. A threshold shift is the vacuum step of a blank, which is the same stack with a layer of HfO₂, less this stack's.", "check_against_measurements": "This method missed its check: for six elements, differences between mean shifts were 0.32 V off, where 0.25 was allowed and predicting no change gives 0.44. That supports a large change's direction, and not its size. The other quantities are unchecked. No measured shift was compared for Be. No measured shift was compared for Ca.", "limits": "There is no silicon channel, gate metal or fixed charge, and the layer was put at the interface by hand. The potentials have no explicit long-range electrostatics. PET-MAD's energies favour large dipoles more than r²SCAN's do, so it probably exaggerates differences between layers. The slab's free faces can set its gap. The melt's height is fixed by an assumed volume for each oxide, which the added thickness mostly repeats.", "note": "This is one small glass. Its step scatters from glass to glass by 0.6 to 1.2 V, depending on the layer, so only the mean of many is a prediction. A state's shares are as the DFT code divides it among the atoms, and another division would give other shares.", "zero_of_the_shifts": "The blank only adds HfO₂ to HfO₂, which should shift nothing, yet its vacuum step lies 0.26 ± 0.05 V from that of the stack with no layer, for an unknown cause. So the zero of these shifts is unsure by about that much, and those from the blank were mostly more negative than the measured ones. This layer's mean shift is negative from the blank and positive from the stack with no layer, so the calculation doesn't show which way it moves a threshold.", "threshold_shift_of_all_cells_V": {"mean": -0.222, "standard_error": 0.069, "cells": 128, "mean_from_the_stack_with_no_layer": 0.042}, "r2SCAN": {"vacuum_step_hafnia_less_silica_eV": -2.174, "slab_gap_eV": 3.33, "highest_filled_state_shares": {"O": 0.92, "Si": 0.04, "Hf": 0.0, "Ca": 0.03, "Be": 0.0}, "lowest_empty_state_shares": {"O": 0.43, "Si": 0.0, "Hf": 0.57, "Ca": 0.0, "Be": 0.0}, "threshold_shift_V": 0.751, "largest_force_left_eV_per_angstrom": 0.103, "dopants": {"Be": {"effective_coordination_number": 3.37, "oxygen_bond_angstrom": 1.6, "share_of_its_oxygens_on_Si": 0.47, "share_of_its_oxygens_on_Hf": 0.59}, "Ca": {"effective_coordination_number": 4.5, "oxygen_bond_angstrom": 2.299, "share_of_its_oxygens_on_Si": 0.78, "share_of_its_oxygens_on_Hf": 0.33}}, "Si_O_Si_bridges": 41, "oxygens_on_one_Si": 14, "O_O_bonds": 0}, "structure_from_the_learned_potentials": {"cell_angstrom": [10.5, 10.5, 28.0], "elements": "O O Si O O O O O O Si Si O Si Si Si O O O Si O O O Si O O O Si Si O O Si O O O Si O Si O O Si O O O O O Si O Si O Si Si O O Si Si Si O O O O O Si O O O O Si Si O O O O Hf Hf O Hf O O Hf O Hf O O Hf Hf O Hf O Hf O O O O O O Hf O O O O O Hf O Hf O O Hf Hf O O Hf O O O O O O O O O Hf O O O O Hf O O Hf Hf Hf O O Hf O Hf Hf O O O O O Hf O O Ca Be O Be Be O Be O O O Be Be Ca O O", "tags": "1000010001111101010001000001111010010001110111011001110010010001001010101112121211112221212222111111221111212121222121221211221211112222222211221111111111111111", "positions_angstrom": [[5.279, 4.194, 10.216], [2.27, 1.735, 8.452], [4.449, 5.534, 6.254], [8.019, 7.15, 5.262], [8.524, 3.012, 6.486], [0.426, 4.559, 10.568], [5.318, 6.712, 5.513], [0.569, 9.319, 8.702], [6.514, 10.289, 7.752], [2.905, 0.789, 9.645], [2.102, 7.714, 12.027], [5.741, 8.554, 9.767], [9.909, 1.997, 14.242], [0.338, 0.885, 11.613], [6.81, 8.898, 8.569], [6.737, 6.78, 13.763], [5.598, 1.404, 5.889], [8.319, 9.04, 9.191], [6.651, 0.181, 6.154], [6.735, 7.722, 7.459], [9.37, 0.597, 7.905], [4.212, 1.198, 10.407], [8.494, 4.187, 7.599], [1.124, 5.967, 8.377], [9.398, 8.479, 6.953], [2.342, 7.92, 7.231], [1.857, 1.486, 6.864], [9.776, 3.447, 10.231], [6.708, 0.583, 16.033], [2.428, 6.54, 13.151], [8.059, 3.888, 12.672], [7.057, 4.287, 8.299], [3.766, 4.356, 12.416], [2.818, 5.676, 6.16], [5.484, 4.293, 8.644], [1.95, 4.365, 14.401], [4.62, 2.615, 6.387], [8.17, 0.663, 5.717], [8.886, 5.684, 7.183], [5.013, 8.073, 11.133], [1.348, 8.688, 13.093], [5.008, 6.473, 11.314], [1.88, 10.378, 6.632], [3.387, 8.46, 11.342], [10.184, 1.927, 10.558], [1.378, 5.712, 9.959], [4.791, 5.529, 7.85], [3.128, 5.113, 13.696], [5.611, 8.843, 12.408], [1.972, 9.331, 7.866], [1.638, 6.504, 6.911], [8.424, 3.738, 11.092], [9.969, 10.08, 11.952], [4.244, 5.067, 11.051], [9.27, 1.555, 6.582], [6.573, 7.714, 5.84], [1.174, 7.077, 10.861], [0.367, 1.914, 6.305], [4.869, 4.063, 5.654], [6.499, 4.138, 13.047], [4.868, 2.918, 7.988], [9.285, 6.987, 6.3], [3.149, 9.836, 8.857], [8.986, 5.074, 13.249], [9.59, 3.572, 8.627], [6.321, 9.27, 5.367], [5.465, 10.413, 15.211], [9.541, 9.507, 8.209], [1.82, 0.56, 10.951], [3.066, 2.214, 6.067], [2.93, 5.324, 10.148], [0.346, 6.641, 5.909], [4.87, 2.762, 18.796], [7.22, 0.021, 17.835], [4.162, 0.131, 16.124], [3.262, 0.828, 21.201], [3.068, 8.051, 15.48], [8.512, 9.92, 20.722], [1.112, 7.466, 15.01], [6.76, 7.515, 22.736], [8.543, 6.386, 14.642], [2.944, 3.666, 18.479], [8.572, 1.643, 17.552], [2.693, 9.567, 16.795], [10.261, 6.076, 21.212], [3.258, 4.702, 22.686], [8.515, 3.411, 22.309], [3.27, 8.832, 18.455], [5.013, 8.663, 22.306], [6.748, 6.534, 19.053], [1.513, 7.192, 20.92], [5.01, 1.947, 20.916], [5.012, 7.194, 20.918], [3.26, 9.952, 22.669], [7.685, 7.149, 16.509], [6.468, 5.054, 17.272], [10.435, 5.876, 15.419], [8.505, 5.017, 17.746], [5.87, 8.81, 15.077], [2.255, 6.065, 16.623], [10.26, 7.514, 22.735], [3.262, 6.075, 21.212], [8.876, 9.246, 17.868], [1.622, 2.064, 18.676], [5.272, 3.417, 16.954], [10.41, 1.033, 19.082], [6.761, 6.078, 21.209], [4.78, 7.682, 18.811], [10.266, 2.262, 22.729], [6.084, 8.865, 17.744], [8.512, 8.666, 22.307], [0.305, 3.675, 18.429], [8.517, 4.67, 20.729], [1.516, 1.946, 20.91], [1.507, 9.918, 20.722], [5.062, 6.703, 16.94], [6.764, 9.958, 22.678], [3.362, 6.221, 19.15], [5.017, 9.919, 20.723], [10.266, 4.704, 22.687], [10.125, 0.192, 17.017], [3.262, 2.258, 22.736], [4.369, 5.588, 14.654], [9.692, 7.983, 14.043], [5.007, 4.668, 20.73], [5.011, 3.411, 22.311], [6.752, 3.676, 18.909], [6.762, 4.705, 22.68], [1.694, 5.33, 18.36], [8.768, 3.276, 18.757], [8.615, 7.108, 18.344], [9.689, 0.647, 15.142], [8.51, 7.195, 20.918], [10.264, 0.827, 21.203], [6.762, 2.265, 22.732], [1.512, 8.662, 22.307], [6.762, 0.829, 21.204], [3.264, 7.512, 22.738], [10.261, 9.956, 22.677], [8.513, 1.946, 20.916], [0.716, 8.941, 16.338], [3.424, 1.244, 19.104], [1.514, 3.411, 22.308], [1.512, 4.667, 20.727], [0.502, 1.694, 13.047], [3.948, 0.286, 12.303], [3.71, 6.549, 15.962], [1.546, 0.832, 17.06], [6.069, 8.129, 13.67], [10.264, 9.016, 12.976], [8.469, 2.48, 13.51], [6.054, 5.36, 14.081], [10.394, 6.408, 18.979], [6.305, 1.116, 19.104], [5.323, 0.82, 13.917], [6.226, 7.915, 16.424], [0.563, 4.438, 15.019], [6.442, 2.62, 14.86], [10.31, 3.159, 15.253], [7.019, 4.854, 15.383]]}, "structure_after_r2SCAN": {"cell_angstrom": [10.5, 10.5, 28.0], "elements": "O O Si O O O O O O Si Si O Si Si Si O O O Si O O O Si O O O Si Si O O Si O O O Si O Si O O Si O O O O O Si O Si O Si Si O O Si Si Si O O O O O Si O O O O Si Si O O O O Hf Hf O Hf O O Hf O Hf O O Hf Hf O Hf O Hf O O O O O O Hf O O O O O Hf O Hf O O Hf Hf O O Hf O O O O O O O O O Hf O O O O Hf O O Hf Hf Hf O O Hf O Hf Hf O O O O O Hf O O Ca Be O Be Be O Be O O O Be Be Ca O O", "tags": "1000010001111101010001000001111010010001110111011001110010010001001010101112121211112221212222111111221111212121222121221211221211112222222211221111111111111111", "positions_angstrom": [[5.326, 4.251, 10.227], [2.27, 1.735, 8.452], [4.449, 5.534, 6.254], [8.019, 7.15, 5.262], [8.524, 3.012, 6.486], [0.614, 4.594, 10.529], [5.318, 6.712, 5.513], [0.569, 9.319, 8.702], [6.514, 10.289, 7.752], [2.999, 0.813, 9.604], [2.268, 7.826, 11.993], [5.76, 8.589, 9.743], [10.227, 2.423, 14.198], [0.555, 1.123, 11.632], [6.81, 8.898, 8.569], [7.257, 7.253, 13.654], [5.598, 1.404, 5.889], [8.323, 9.036, 9.193], [6.651, 0.181, 6.154], [6.735, 7.722, 7.459], [9.37, 0.597, 7.905], [4.374, 1.222, 10.235], [8.494, 4.187, 7.599], [1.124, 5.967, 8.377], [9.398, 8.479, 6.953], [2.342, 7.92, 7.231], [1.857, 1.486, 6.864], [9.918, 3.541, 10.193], [7.182, 1.234, 15.847], [2.653, 6.73, 13.196], [8.394, 4.282, 12.626], [7.057, 4.287, 8.299], [4.002, 4.541, 12.501], [2.818, 5.676, 6.16], [5.484, 4.293, 8.644], [2.559, 4.606, 14.706], [4.62, 2.615, 6.387], [8.17, 0.663, 5.717], [8.886, 5.684, 7.183], [5.138, 8.172, 11.152], [1.642, 8.914, 13.025], [5.218, 6.579, 11.387], [1.88, 10.378, 6.632], [3.534, 8.517, 11.271], [10.329, 2.032, 10.523], [1.496, 5.808, 9.96], [4.791, 5.529, 7.85], [3.533, 5.416, 13.782], [5.748, 9.056, 12.346], [1.972, 9.331, 7.866], [1.638, 6.504, 6.911], [8.616, 3.948, 11.065], [10.176, 10.366, 12.078], [4.399, 5.211, 11.084], [9.27, 1.555, 6.582], [6.573, 7.714, 5.84], [1.271, 7.155, 10.903], [0.367, 1.914, 6.305], [4.869, 4.063, 5.654], [6.847, 4.633, 12.982], [4.868, 2.918, 7.988], [9.285, 6.987, 6.3], [3.149, 9.836, 8.857], [9.386, 5.469, 13.085], [9.59, 3.572, 8.627], [6.321, 9.27, 5.367], [6.061, 10.95, 14.944], [9.541, 9.507, 8.209], [2.013, 0.711, 10.984], [3.066, 2.214, 6.067], [3.069, 5.51, 10.211], [0.346, 6.641, 5.909], [5.492, 3.416, 18.686], [7.794, 0.676, 17.616], [4.688, 0.681, 15.761], [3.92, 1.511, 21.042], [3.593, 8.598, 15.252], [9.17, 10.603, 20.564], [1.597, 7.908, 15.006], [7.419, 8.198, 22.577], [9.051, 6.732, 14.56], [3.566, 4.301, 18.379], [9.188, 2.228, 17.448], [3.271, 10.136, 16.559], [10.92, 6.759, 21.054], [3.916, 5.385, 22.527], [9.173, 4.094, 22.15], [3.93, 9.491, 18.224], [5.671, 9.346, 22.148], [7.371, 7.178, 18.911], [2.171, 7.875, 20.761], [5.668, 2.629, 20.757], [5.67, 7.877, 20.759], [3.918, 10.635, 22.51], [8.223, 7.66, 16.392], [7.08, 5.683, 17.151], [10.972, 6.24, 15.316], [9.127, 5.628, 17.585], [6.508, 9.362, 14.901], [2.8, 6.699, 16.492], [10.918, 8.197, 22.576], [3.92, 6.758, 21.054], [9.431, 9.82, 17.754], [2.272, 2.672, 18.479], [5.822, 4.063, 16.852], [11.066, 1.664, 18.935], [7.419, 6.761, 21.051], [5.407, 8.328, 18.631], [10.924, 2.944, 22.57], [6.694, 9.488, 17.546], [9.17, 9.349, 22.149], [0.941, 4.294, 18.273], [9.175, 5.353, 20.571], [2.174, 2.629, 20.752], [2.165, 10.6, 20.563], [5.634, 7.32, 16.766], [7.422, 10.641, 22.52], [3.986, 6.885, 18.995], [5.675, 10.602, 20.564], [10.925, 5.387, 22.528], [10.736, 0.728, 16.941], [3.92, 2.941, 22.577], [4.845, 6.083, 14.522], [10.094, 8.411, 14.189], [5.666, 5.351, 20.571], [5.669, 4.094, 22.152], [7.394, 4.297, 18.767], [7.42, 5.388, 22.522], [2.31, 5.95, 18.254], [9.406, 3.89, 18.587], [9.234, 7.732, 18.19], [10.104, 1.071, 15.116], [9.168, 7.878, 20.76], [10.922, 1.51, 21.044], [7.42, 2.947, 22.573], [2.17, 9.344, 22.148], [7.42, 1.512, 21.045], [3.922, 8.195, 22.58], [10.919, 10.639, 22.519], [9.171, 2.628, 20.757], [1.286, 9.464, 16.296], [4.069, 1.884, 18.951], [2.173, 4.093, 22.15], [2.17, 5.349, 20.569], [0.764, 2.076, 12.97], [4.339, 0.547, 12.215], [4.27, 7.155, 15.793], [2.161, 1.408, 16.888], [6.549, 8.57, 13.542], [10.59, 9.329, 13.047], [8.768, 2.925, 13.549], [6.497, 5.897, 13.935], [11.028, 7.045, 18.836], [6.924, 1.739, 18.933], [5.925, 1.269, 13.595], [6.831, 8.505, 16.26], [1.088, 4.788, 15.065], [6.613, 3.22, 14.762], [10.715, 3.579, 15.177], [7.535, 5.347, 15.276]]}, "run_times": ["melt and quench of 2 cells with the learned potential PET-MAD, 64 runs (160 atoms): 3,147 to 11,234 s each on 4 vCPUs (AMD EPYC, Intel Xeon).", "r²SCAN relaxation, 128 runs (160 atoms): 100 to 1,109 s each on 16 vCPUs (AMD EPYC, Intel Xeon).", "HSE06 single point, 4 runs (160 atoms): 388 to 697 s each on 16 vCPUs (AMD EPYC, Intel Xeon)."]}